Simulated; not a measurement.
{"formula": "La4Rh2Pd", "space_group": "I-42d", "property": "electric field gradients and quadrupole couplings", "method": {"name": "r²SCAN", "program": "our DFT code", "known_error": "In our tests on 74 crystals, 83 quadrupole couplings of various elements lay typically 10% from the measured ones, and within 25% four times in five, though small ones can be far off."}, "notes": ["The gradients are for atoms at rest. Vzz is the tensor's principal value of largest size. A coupling is the size of eQVzz/h, for the isotope's tabulated quadrupole moment Q (Stone, IAEA, INDC(NDS)-0833, 2021).", "The gradient at Pd is what is left of large parts that cancel. In our repeats of gradients over 0.3 × 10²¹ V/m² that passed our other checks, our DFT code's and VASP's sizes differed by over a quarter at 3 of 36 sites of Pd and 12 of 55 of Pt."], "caution": "Some of these results are doubtful; see the notes after them.", "values": {"sites": {"La": {"Vzz_1e21_V_per_m2": -5.94, "asymmetry": 0.47, "Vzz_axis": "at 66° to its shortest bond (to Rh)", "isotope": "139La", "quadrupole_coupling_size_MHz": 29.6, "highest_NQR_line_MHz": 6.2}, "Rh": {"Vzz_1e21_V_per_m2": -15.2, "asymmetry": 0.31}, "Pd": {"Vzz_1e21_V_per_m2": -11.9, "asymmetry": 0.0, "isotope": "105Pd", "quadrupole_coupling_size_MHz": 191, "highest_NQR_line_MHz": 57.2}}}, "structure": {"cell": {"a": 9.144, "c": 8.906}, "sites": [["La", "16e", 0.0553, 0.193, 0.3273], ["Rh", "8d", 0.3686, 0.25, 0.125], ["Pd", "4a", 0, 0, 0]], "relaxed_in": "r²SCAN", "starting_structure": "a calculated one from the Alexandria database"}, "ground_state": {"method": "r²SCAN", "program": "our DFT code", "energy_above_hull_meV_per_atom": 0, "magnetic_order": "none"}, "notes_on_the_results": {"notes": ["At Rh and Pd, a coarser mesh of k-points may change the gradient by up to a quarter, or by 0.04 × 10²¹ V/m² where it is small."]}, "run_times": {"this_property": ["Our DFT code, r²SCAN single point with electric field gradients (14 atoms, 8×8×8 k-mesh): 22 s on 16 vCPUs (AMD EPYC).", "Our DFT code, r²SCAN single point with electric field gradients (14 atoms, 256 k-points): 45 s on 4 vCPUs (AMD EPYC).", "Together these used 8.9 vCPU-minutes."]}}